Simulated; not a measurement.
{"formula": "Zn2NF", "space_group": "I-42d", "property": "relaxed structure and formation energy", "method": {"name": "r²SCAN", "program": "dft", "known_error": "On compounds other than oxides and halides in our tests, it missed measured formation enthalpies by 0.06 eV per atom and volumes by 1.6% on average. Its competing phases and elements may have used any of our builds. Put on one zero, their energies agreed within 0.13 meV per atom in nine of ten, but about one magnetic run in fifty ended in another state."}, "notes": ["A learned potential took the relaxation's first steps, and DFT finished it. No distortion of lower symmetry was looked for, except any that an order of spins or orbitals brings, so the crystal may be unstable against one.", "The hull is built from a list of measured and predicted phases of these elements, in the same method. Most of those were relaxed by a learned potential and then loosely by DFT, which in a few left the potential's cell as it was.", "The formation energy is relative to hcp Zn, N₂ molecules and F₂ molecules.", "The gap in r²SCAN is typically 20 to 30% too narrow, by our tests."], "values": {"formation_energy_eV_per_atom": -0.986, "energy_above_hull_meV_per_atom": 29, "cohesive_energy_eV_per_atom": 3.14, "band_gap_eV": 1.32, "gap_is_direct": false, "least_direct_gap_eV": 1.37, "density_g_per_cm3": 5.16, "volume_Å3_per_atom": 13.17, "magnetic_order": "none", "dimensions_of_bonding": 3, "is_polar": false, "nearest_neighbours_Å": {"Zn–N": 1.9, "Zn–F": 2.23}, "neighbours": {"Zn": "2 N at 1.90 Å (126° apart) and 2 F at 2.23 Å [ZnN₂F₂ tetrahedron, uneven bonds, angles 99 to 126°]", "N": "4 Zn at 1.90 Å", "F": "4 Zn at 2.23 Å"}, "shortest_distances_of_other_pairs_Å": {"Zn–Zn": 2.89}, "lowest_mixture_of_other_formulas": [{"formula": "Zn3NF3", "space_group": "P-3m1", "share_of_atoms": 0.583, "formation_energy_eV_per_atom": -1.705, "structure_is_from": "our own calculations"}, {"formula": "Zn3N2", "space_group": "Ia-3", "share_of_atoms": 0.417, "formation_energy_eV_per_atom": -0.029, "structure_is_from": "the Materials Project"}], "energy_above_that_mixture_meV_per_atom": 21}, "measured": ["Measured on Zn2NF (phase not stated): band gap 2.8 eV."], "structure": {"cell": {"a": 4.636, "c": 9.806}, "sites": [["Zn", "8d", 0.1866, 0.25, 0.125], ["N", "4a", 0, 0, 0], ["F", "4b", 0, 0, 0.5]], "relaxed_in": "r²SCAN", "before_relaxation": {"source": "a calculated one from the Alexandria database", "space_group": "I-42d", "cell": {"a": 4.742, "c": 9.905}, "sites": [["Zn", "8d", 0.1818, 0.25, 0.125], ["N", "4a", 0, 0, 0], ["F", "4b", 0, 0, 0.5]]}}, "notes_on_the_results": {"notes": ["Through its 2 N and 2 F, Zn shares corners with 12 Zn (Zn–N/F–Zn 99 to 115°).", "The crystal lies 29 meV per atom above another structure of this formula, one from our own calculations in space group Pbam. That structure has a formation energy of −1.015 eV per atom and 12.9 Å³ per atom, and is listed with 16 atoms in its primitive cell. On its own mesh of k-points, that structure's gap is 1.4 eV in r²SCAN.", "No moments survive from a start with parallel spins.", "The band gap is indirect, from a point near k = (0.37, 0.37, 0) to Γ. The least direct gap lies at Γ. Here k is in the reciprocal axes of the conventional cell."]}, "run_times": {"relaxation_and_ground_state": ["The learned potential PET-MAD, first guess at the structure, which DFT may not use (8 atoms): 15 s on 4 vCPUs (AMD EPYC).", "r²SCAN single point, 2 runs (8 atoms): 6 s (75 k-points, spin-polarised) and 9 s (400 k-points) on 4 vCPUs (AMD EPYC).", "r²SCAN relaxation (8 atoms, 75 k-points, 5 steps): 6 s on 4 vCPUs (AMD EPYC).", "r²SCAN single point with band energies, 2 runs (8 atoms, 75 k-points): 6 s (bands at 10 k-points) and 9 s (bands at 70 k-points) on 4 vCPUs (AMD EPYC).", "Together these used 3.4 vCPU-minutes."]}}